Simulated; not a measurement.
{"formula": "BaAg6Ga2", "space_group": "P4/mmm", "property": "electric field gradients and quadrupole couplings", "method": {"name": "r²SCAN", "program": "dft", "known_error": "In our tests on 74 crystals, 83 quadrupole couplings of various elements lay typically 10% from the measured ones, and within 25% four times in five, though small ones can be far off."}, "notes": ["The gradients are for atoms at rest. Vzz is the tensor's principal value of largest size. A coupling is the size of eQVzz/h, for the isotope's tabulated quadrupole moment Q (Stone, IAEA, INDC(NDS)-0833, 2021). A site's number counts its element's sites in the structure's order."], "caution": "Some of these results are doubtful; see the notes after them.", "structure": {"cell": {"a": 4.774, "c": 8.213}, "sites": [["Ba", "1a", 0, 0, 0], ["Ag", "1b", 0, 0, 0.5], ["Ag", "1d", 0.5, 0.5, 0.5], ["Ag", "4i", 0, 0.5, 0.3114], ["Ga", "2h", 0.5, 0.5, 0.1587]], "relaxed_in": "r²SCAN", "starting_structure": "a calculated one from the Alexandria database"}, "values": {"sites": {"Ba": {"Vzz_1e21_V_per_m2": 1.11, "asymmetry": 0.0, "isotope": "137Ba", "quadrupole_coupling_size_MHz": 6.31, "highest_NQR_line_MHz": 3.16}, "Ag1": {"Vzz_1e21_V_per_m2": 2.98, "asymmetry": 0.0}, "Ag2": {"Vzz_1e21_V_per_m2": null}, "Ag3": {"Vzz_1e21_V_per_m2": -5.93, "asymmetry": 0.11}, "Ga": {"Vzz_1e21_V_per_m2": 0.72, "asymmetry": 0.0, "Vzz_axis": "along c (along its bonds to Ag and Ga)", "isotope": "69Ga", "quadrupole_coupling_size_MHz": 2.98, "highest_NQR_line_MHz": 1.49}}}, "ground_state": {"method": "r²SCAN", "program": "dft", "energy_above_hull_meV_per_atom": 36, "magnetic_order": "none"}, "notes_on_the_results": {"notes": ["In 10²¹ V/m², Vzz comes out as +0.41 (asymmetry 0.00) at Ag2. That isn't given as a value, since it changes much with the k-points.", "At Ga, a coarser mesh of k-points changes the gradient by 21%.", "By Löwdin's projections, Ga's p orbital along the axis of Vzz holds 0.82 electrons, and the two across it 0.88 each on average. These counts move charge from anions to cations, so they compare only between sites with like neighbours, and to about 0.03 electron. In our tests an imbalance of under 0.2 electron followed the gradient poorly.", "At Ba, Ag1 and Ag3, a coarser mesh of k-points may change the gradient by up to a quarter, or by 0.04 × 10²¹ V/m² where it is small."]}, "run_times": {"this_property": ["r²SCAN single point with electric field gradients (9 atoms, 2,016 k-points): 19 s on 16 vCPUs (AMD EPYC).", "r²SCAN single point with electric field gradients (9 atoms, 980 k-points): 33 s on 4 vCPUs (AMD EPYC).", "r²SCAN single point (9 atoms, 486 k-points): 33 s on 4 vCPUs (AMD EPYC).", "Together these used 9.5 vCPU-minutes."]}}